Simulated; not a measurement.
{"formula": "NbCrGe", "space_group": "P-62m", "property": "magnetocrystalline anisotropy and orbital moments", "method": {"name": "r²SCAN with spin–orbit coupling, in the projected form, by second variation, summed by tetrahedra, without the spins' canting", "program": "dft", "known_error": "On 20 ferromagnetic metals in our tests, given their measured structures and orders, it had the measured easy direction for 16 and the anisotropy constant within a factor of two for 10, but another order can reverse its sign. r²SCAN has no unique form for spins that can tilt. On 60 random magnets with small cells, in the DFT code but with smearing, older PAW data and coarser k-meshes, the spin–orbit part in its multicollinear form, which we trust less, differed from the projected form's by a median of 21%, and had the other sign for 6."}, "notes": ["The anisotropy field is 2K/M, the magnetic hardness is √(K/μ₀M²), and the bound on the energy product is for a coercivity as large as that field.", "The anisotropy is for 0 K, and includes the dipolar energy. We haven't tested the orbital moments against measurements.", "An element's sites are numbered as they come in the structure.", "The remaining notes are on the crystal's structure and ground state.", "r²SCAN can give a metal moments that are too large, or that the real one lacks, and can choose the wrong order.", "r²SCAN's large moments on Cr made several metals' volumes over 5% too large in our tests."], "caution": "The crystal's structure or ground state is in some doubt; see the notes after the results.", "values": {"anisotropy_constant_MJ_per_m3": 0.34, "anisotropy_energy_meV_per_magnetic_atom": 0.1, "easy_axis": "c", "direction_is_clear_of_the_k_point_error": true, "anisotropy_field_T": 1.5, "magnetic_hardness_parameter": 1.12, "bound_on_the_energy_product_kJ_per_m3": 69, "spin_magnetisation_T": 0.59, "orbital_moments_μB": {"spins along c": {"Nb": -0.004, "Cr": -0.012}, "spins along a": {"Nb": -0.007, "Cr": -0.009}}}, "structure": {"cell": {"a": 6.617, "c": 3.686}, "sites": [["Nb", "3f", 0.4159, 0, 0], ["Cr", "3g", 0.7512, 0, 0.5], ["Ge", "1a", 0, 0, 0], ["Ge", "2d", "1/3", "2/3", 0.5]], "relaxed_in": "r²SCAN", "starting_structure": "a calculated one from the Materials Project"}, "ground_state": {"method": "r²SCAN", "program": "dft", "energy_above_hull_meV_per_atom": null, "magnetic_order": "ferromagnetic"}, "notes_on_the_results": {"notes": ["Spin–orbit coupling is added to the collinear state by second variation. In r²SCAN the spin moments within atomic spheres are Nb −0.42, Cr 2.68, Ge1 −0.08 μB. The magnetic atoms are taken to be those of Cr.", "The easy axis is c. Spins at right angles to it, along a, cost 0.100 meV per magnetic atom more, so K = 0.344 MJ/m³, to within about 0.043 from the k-points and how they are summed.", "In meV per magnetic atom, the energy along a less that along c is made of +0.088 from spin–orbit coupling in second variation with smearing, +0.025 from removing the smearing and −0.014 from the dipolar fields between the atoms (without a sample's shape). Half the change in each element's spin–orbit energy is Nb −0.041, Cr +0.062, Ge +0.062. That splits what two elements cause together equally between them, and would add up to the first part if second order were exact.", "Orbital moments are means over a site's atoms, projected on orthogonalised (Löwdin) atomic orbitals, in second variation, and positive where parallel to the atom's spin.", "The dipolar part is summed over the spin density of the run without spin–orbit coupling. It leaves out each atom's field on itself, taking an atom to be all the points that lie nearest to it.", "In its projected form, r²SCAN sees the spin density only along the direction that is being tested, so a tilt of the spins away from that direction has no exchange field. Symmetry lets the spins cant when they lie along some of these directions. The projected form leaves out the energy of that canting, which can exceed the whole anisotropy, and reverse its sign.", "The finest k-mesh has 2,880 points. The directions' energies are summed on it by tetrahedra, which have no smearing but converge more slowly with the k-mesh. The density, the spin and orbital moments and the elements' shares have a Gaussian smearing of 0.1 eV. The PAW data and the cutoff, of 528 eV, are the defaults of the DFT code.", "The remaining notes are on the crystal's structure and ground state.", "Learned potentials relaxed some other structures of this formula and put them higher, and DFT didn't calculate them, so one may still be lower.", "The energy above the hull isn't given."]}, "run_times": {"this_property": ["r²SCAN single point (9 atoms, 360 k-points, spin-polarised): 42 s on 4 vCPUs (Intel Xeon).", "NumPy and SciPy, dipolar sum over the spin density: 6 s on 4 vCPUs (Intel Xeon).", "r²SCAN single point with force-theorem magnetic anisotropy, continued from the converged state (9 atoms, 360 k-points, 2,880-point k-mesh for the non-self-consistent bands, spin-polarised): 4.7 min on 4 vCPUs (Intel Xeon).", "Together these used 22 vCPU-minutes."]}}